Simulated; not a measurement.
{"formula": "Au3Sn4", "space_group": "C2/m", "property": "orbital make-up of the electronic states", "method": {"name": "r²SCAN, with Löwdin's projections of the states", "program": "our DFT code", "known_error": "In our tests on 61 crystals, our DFT code and VASP agreed within 0.05 eV on a centre and 1 point on a share nine times in ten, but another choice of orbitals often changes a share by 10 to 60% of itself, and typically moves a centre by 0.1 eV, or by 0.3 for an early metal's d and 0.7 for a metal's p."}, "notes": ["Our DFT code projects the states on free atoms' orbitals, made orthogonal by Löwdin's method, and our own script averages over energy, so counts and shares are approximate.", "A shell's centre is the mean energy of the middle 80% of its filled states, over all its element's atoms, and its marks are the means around their 10% and 90% points. Its count includes its share of the bonds, so a formally empty shell has one too.", "Energies are from the Fermi level, and states are counted down to −12 eV, or −17 for Sn 5s and Sn 5p. A shell may have gaps between its marks, so its centre is a mean and needn't be a level. Weight in a distant band can pull a mark far out, and the centre too.", "Densities of states are of both spins, and are converged to about 5%, except beside narrow peaks and in dips. Those at the Fermi level are averaged over about 0.1 eV, so beside a steep edge they take in its tail.", "The rest of the states lies in shells that aren't named, such as most elements' outer s, or in no orbital, as between the atoms. Most metals' empty p shells aren't projected on, so their neighbours' counts and shares take in part of that weight.", "These states are calculated without spin–orbit coupling, which would split Au 5d and Sn 5p."], "structure": {"cell": {"a": 7.883, "b": 4.553, "c": 9.738, "beta": 106.13}, "sites": [["Au", "2a", 0, 0, 0], ["Au", "4i", 0.0986, 0, 0.301], ["Sn", "4i", 0.2031, 0, 0.6064], ["Sn", "4i", 0.3783, 0, 0.1345]], "relaxed_in": "r²SCAN", "starting_structure": "a calculated one from the Alexandria database"}, "values": {"filled_shells": {"Au 5d": {"electrons_per_atom": 9.6, "centre_eV": -5.24, "lower_mark_eV": -6.6, "upper_mark_eV": -3.7}, "Sn 5s": {"electrons_per_atom": 1.7, "centre_eV": -7.04, "lower_mark_eV": -9.9, "upper_mark_eV": -1.8}, "Sn 5p": {"electrons_per_atom": 2.5, "centre_eV": -3.54, "lower_mark_eV": -7.6, "upper_mark_eV": -0.6}}, "states_at_the_fermi_level_per_eV_per_atom": 0.34, "mean_states_per_eV_per_atom_in_ranges_from_the_fermi_level": {"−1.5 to 0 eV": 0.39, "−0.3 to 0 eV": 0.36, "0 to 0.3 eV": 0.32, "0 to 1.5 eV": 0.38}, "shares_at_the_fermi_level_percent": {"Sn 5p": 64, "Sn 5s": 14, "Au 5d": 11, "the rest": 10}, "states_at_the_fermi_level_per_eV_per_atom_of_its_element": {"Au 5d": 0.091, "Sn 5s": 0.087, "Sn 5p": 0.38}}, "ground_state": {"method": "r²SCAN", "program": "our DFT code", "energy_above_hull_meV_per_atom": 23, "magnetic_order": "none"}, "notes_on_the_results": {"notes": ["Within 1.5 eV of the Fermi level the density of states, per eV and atom and averaged over about 0.1 eV, is highest (0.46) at −1.20 eV. Within 1.5 eV of the Fermi level it is lowest (0.32) at +0.15 eV.", "The remaining notes are on the crystal's structure and ground state.", "The crystal's structure is within 0.1 Å of space group R-3m."]}, "run_times": {"this_property": ["Our DFT code, r²SCAN single point with density of states (7 atoms, 9×9×9 k-mesh, 17×17×17 k-mesh for the density of states): 52 s on 16 vCPUs (AMD EPYC)."]}}